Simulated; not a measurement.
{"formula": "NaTlTcBr6", "space_group": "P-31c", "property": "band gap", "method": {"name": "HSE06, without phonons or spin–orbit coupling", "program": "dft", "known_error": "In our one test on a magnet of a 4d or 5d metal HSE06's gap was about 2 eV wider than the measured one, and in 44 magnetic insulators of 3d metals it missed by 0.7 eV on average."}, "notes": ["Whether the gap is direct is judged in the zone of the magnetic cell, which is twice as large as the crystal's primitive cell and folds its bands.", "Spin–orbit coupling, which is left out, may change this gap.", "The remaining notes are on the crystal's structure and ground state.", "r²SCAN+rVV10 can choose the wrong magnetic order, or give one to a crystal that really has none."], "structure": {"cell": {"a": 7.195, "c": 12.987}, "sites": [["Na", "2c", "1/3", "2/3", 0.25], ["Tl", "2b", 0, 0, 0], ["Tc", "2d", "2/3", "1/3", 0.25], ["Br", "12i", 0.041, 0.391, 0.6363]], "relaxed_in": "r²SCAN+rVV10", "starting_structure": "a calculated one from the Alexandria database"}, "values": {"band_gap_eV": 1.97, "gap_type": "direct", "least_direct_gap_eV": 1.97, "band_gap_with_spin_orbit_eV": null}, "ground_state": {"method": "r²SCAN+rVV10", "program": "dft", "energy_above_hull_meV_per_atom": 51, "band_gap_eV": 1.33, "band_gap_with_spin_orbit_eV": 1.28, "magnetic_order": "antiferromagnetic"}, "notes_on_the_results": {"notes": ["HSE06 with spin–orbit coupling isn't set up here for magnets. The change that the coupling makes in r²SCAN+rVV10 would leave a gap of 1.92 eV, but what it does to this partly filled shell there needn't hold in HSE06."]}, "run_times": {"this_property": ["HSE06 single point with band energies (36 atoms, 4 k-points, bands at 7 k-points, spin-polarised): 5.3 min on 32 vCPUs (Intel Xeon)."]}}